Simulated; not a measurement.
{"capacitor": "A film of tetragonal (P4mm) PbTiO₃ (001), 17 cation planes thick, ending in PbO, at the polar bulk's lattice, between Pt(001) electrodes, with Ba in place of all the outermost cations at the top face", "model": "It's a periodic stack at 0 K, which starts as one domain with abrupt, coherent interfaces, though the search may move their outermost anions. One slab of the electrode joins the film's top to the next image's bottom, which shorts the capacitor. The cell's area is 15.0 Å², each plane has 1 of the film's cations, and the electrodes are strained onto it. All but three planes at each face of the film move sideways as one, so in its middle the octahedra can't tilt, nor the film polarise in its plane. Each electrode is centred on the fourfold axis of a simple perovskite's cell, and the stack is held to whatever symmetry it has.", "method": "Plane-wave PAW DFT in VASP 6.6.1 at 520 eV, with 6 irreducible k-points, Gaussian smearing of 0.15 eV and no spin. For each face the learned potential PET-MAD proposed structures, from the registries that keep a simple perovskite's fourfold axis, at one orientation of the electrode. The whole stack's atoms and its third cell vector were then relaxed in r²SCAN+rVV10, with PET-MAD proposing the steps. Every other method is a single point on that structure. A barrier is the distance from the Fermi level to the film's band edge, extrapolated to its outermost cations along the straight line of the electrostatic potential at its middle's atoms, whose slope is the field. In a polar (001) fluorite that line is fitted with a tail from each face, which falls to 31% a plane, so its field is the one that the middle would have without the faces' distortions. r²SCAN+rVV10's edges are those of a crystal that repeats the film's middle, on a Γ-centred mesh and without spin–orbit coupling. Each other method's edges are those, moved by its difference from r²SCAN+rVV10 in the bulk. r²SCAN+rVV10, PBEsol, LDA and RPBE, whose gaps are too small, are each self-consistent in the whole stack, as is TASK, whose gap is wider. The values with HSE06's edges keep r²SCAN+rVV10's potential and Fermi level in the stack. HSE06's shift of the bulk's edges is calculated with the PAW file Pb_d, and everything else with Pb_d_GW. The polarisation is the Berry phase of the crystal that repeats the middle, and the displacement field adds the electrons' response to the film's field, by PBEsol's optical permittivity. A layer's offset is null where it lacks a fifth or more of the bulk's anions. A contact is a pair within 1.2 times the sum of its covalent radii, and isn't a bond where anions lie between two metals.", "known_errors": "These ideal interfaces miss our marks against measured ones, which are rough, oxidised and full of defects. Our 52 barriers with HSE06's edges are a mean of 0.6 eV (28%) off, counting three that we couldn't calculate as wholly wrong, and their changes between electrodes 0.47 eV (94%), with 71% of signs right. In GaN the Fermi level always came out too near the valence band, by up to 1.2 eV. In our own tests, HSE06 in the whole stack differed from its edges alone by a mean of 0.15 eV, and by up to 0.7 (25%). An electrode twice as thick moved two stacks' barriers by up to 0.07 eV (3%), and Quantum ESPRESSO matched VASP's PBEsol barriers to a mean of 0.01 eV (under 1%). The barriers' changes on switching also miss our mark. Eight are a mean of 0.7 eV (130%) from measured ones, which is worse than guessing no change. SrRuO₃'s screening length on BaTiO₃ is 2.1 and 3.4 times two measured ones. An electrode twice as thick moved two stacks' changes by 0.05 eV (14 and 10%). The four built-in voltages that we checked against measurements were a mean of 1.3 V (about 190%) off, and two had the wrong sign. These energies have no measured values to be checked against. Faces of nearly the same energy can have very different barriers, and the search can miss a lower one. Between HfO₂, Hf₀.₅Zr₀.₅O₂ and ZrO₂ on one electrode, beyond the usual shift between those films, 30% of the barriers differed by over 0.25 eV (14% of their mean), and the worst by 2.5 eV, which can reverse the change on switching. So such a difference may come from the face that was found, and not from the film or electrode.", "numerical_checks": {"polarised_upwards": "The relaxation took 8 DFT points, and left a largest force of 0.029 eV/Å. A single point with spin ended with no moment over 0.05 µB. A finer k-mesh moves PBEsol's barriers by up to 0.057 eV (3.3% of its gap), and the voltage across the film from -1.115 to -1.103 V (by 1%).", "polarised_downwards": "The relaxation took 9 DFT points, and left a largest force of 0.035 eV/Å. A single point with spin ended with no moment over 0.05 µB. A finer k-mesh moves PBEsol's barriers by up to 0.040 eV (2.4% of its gap), and the voltage across the film from 0.515 to 0.497 V (by 3%)."}, "doubts": ["Some of these results are doubtful; see the notes after them."], "the_film's_bulk": {"lattice": "stress-free", "atoms_in_its_cell": 5, "that_cell's_r²SCAN+rVV10_edges_A": [3.879, 3.879, 4.179], "angles_deg": [90.0, 90.0, 90.0], "gaps_eV": {"r²SCAN+rVV10": 2.04, "PBEsol": 1.7, "LDA": 1.64, "RPBE": 1.78, "TASK": 2.55, "HSE06": 2.94}, "the_polar_phase's_r²SCAN+rVV10_polarisation_across_the_film_uC_per_cm2": 91.8, "its_PBEsol_optical_permittivity": 6.77}, "the_electrodes": {"crystal": "fcc Pt", "face": "Pt(001)", "r²SCAN+rVV10_bulk_a_b_c_A": [3.935, 3.935, 3.935], "principal_strains_to_fit_the_film_percent": [-1.4, -1.4], "atomic_planes": 5, "atoms_in_its_first_plane": {"Pt": 2}}, "on_switching": {"about": "Each electrode keeps one registry in both polarities, but its bonding can change. The effective screening length is ε₀ times the barrier's change over the displacement field's, and is negative where that bonding outweighs the imperfect screening.", "the_bottom_electrode": {"electron_barrier_with_the_polarisation_pointing_away_less_towards_it_eV": {"the_methods_agree_in_sign": "yes"}}, "the_top_electrode": {"electron_barrier_with_the_polarisation_pointing_away_less_towards_it_eV": {"the_methods_agree_in_sign": "yes", "PBEsol_on_a_finer_k-mesh": 1.38}}, "built-in_voltage_as_the_top's_electron_barrier_less_the_bottom's_interpolated_to_no_displacement_field_V": {"the_methods_agree_in_sign": "yes"}, "mean_of_the_two_electron_barriers_upwards_less_downwards_eV": {"r²SCAN+rVV10": -0.7, "PBEsol": -0.6, "LDA": -0.58, "RPBE": -0.61, "TASK": -0.79, "the_methods_agree_in_sign": "yes"}, "energy_polarised_upwards_less_downwards_J_per_m2": {"r²SCAN+rVV10": 0.04, "PBEsol": 0.05, "LDA": -0.19, "RPBE": 0.73, "the_methods_agree_in_sign": "no", "PBEsol_on_a_finer_k-mesh": 0.06}, "r²SCAN+rVV10_voltage_on_the_top_electrode_that_would_make_both_equally_stable_to_first_order_V": -0.03}, "what_the_change_does": {"about": "These are against the same capacitor with no change. The changed face was searched afresh, so they include any change in its reconstruction or registry, which can outweigh a small change's own effect.", "without_the_change": "It stays polar, with 97% of the bulk's polarisation across its middle.", "polarised_upwards": {"outcome": "It stays polar, with 78% of the bulk's polarisation across its middle.", "shift_of_the_top's_electron_barrier_eV": {"the_methods_agree_in_sign": "yes"}}, "polarised_downwards": {"outcome": "It stays polar, with 93% of the bulk's polarisation across its middle.", "shift_of_the_top's_electron_barrier_eV": {"r²SCAN+rVV10": 0.25, "PBEsol": 0.18, "LDA": 0.16, "RPBE": 0.2, "TASK": 0.27, "the_methods_agree_in_sign": "yes"}}}, "polarised_upwards": {"outcome": "It stays polar, with 78% of the bulk's polarisation across its middle.", "between_the_outermost_cation_planes_A": 32.78, "r²SCAN+rVV10_in_the_middle": {"upward_polarisation_of_its_structure_at_no_field_uC_per_cm2": 72.0, "upward_displacement_field_uC_per_cm2": 69.7, "strain_across_the_film_percent": -2.2}, "r²SCAN+rVV10_cation_planes_from_the_bottom": {"height_A": [0.0, 1.89, 4.04, 5.98, 8.12, 10.06, 12.21, 14.15, 16.29, 18.23, 20.38, 22.32, 24.47, 26.41, 28.56, 30.51, 32.78], "cations'_offset_above_their_layer's_anions_A": [0.4, 0.23, 0.34, 0.26, 0.33, 0.26, 0.34, 0.26, 0.33, 0.26, 0.34, 0.26, 0.34, 0.26, 0.35, 0.24, 0.5], "that_offset_in_the_bulk_A": [0.47, 0.34, 0.47, 0.34, 0.47, 0.34, 0.47, 0.34, 0.47, 0.34, 0.47, 0.34, 0.47, 0.34, 0.47, 0.34, 0.47], "states_at_the_Fermi_level_per_eV_and_cation": [0.11, 0.038, 0.0047, 0.0021, 0.00012, 0.00011, 6.1e-06, 7.7e-06, 4.4e-07, 2.8e-06, 1.1e-06, 2.9e-05, 1.7e-05, 0.00076, 0.00033, 0.007, 0.018], "cations'_mean_Bader_charge_e": [1.41, 2.3, 1.43, 2.3, 1.43, 2.3, 1.43, 2.3, 1.43, 2.3, 1.43, 2.3, 1.43, 2.31, 1.43, 2.28, 1.52]}, "r²SCAN+rVV10_interfaces": {"bottom": {"outermost_cations_to_the_electrode's_first_plane_A": 2.57, "that_plane's_buckling_A": 0.31, "outermost_non-metals'_heights_beyond_those_cations_A": {"O": [0.4]}, "contacts_from_the_film_to_the_electrode": [{"pair": "O–Pt", "per_nm2": 6.6, "shortest_and_mean_A": [2.02, 2.02]}, {"pair": "Pb–Pt", "per_nm2": 6.6, "shortest_and_mean_A": [2.72, 2.72]}], "Bader_charge_of_the_electrode's_nearer_half_e_per_nm2": 0.64, "outermost_non-metals'_mean_Bader_charges_e": {"O": -1.09}, "search": "Of 4 structures relaxed on PET-MAD, no other was distinct and low enough to try in DFT."}, "top": {"outermost_cations_to_the_electrode's_first_plane_A": 2.99, "that_plane's_buckling_A": 0.03, "outermost_non-metals'_heights_beyond_those_cations_A": {"O": [-0.5]}, "contacts_from_the_film_to_the_electrode": [{"pair": "Ba–Pt", "per_nm2": 33.2, "shortest_and_mean_A": [3.01, 3.84]}], "Bader_charge_of_the_electrode's_nearer_half_e_per_nm2": -2.9, "outermost_non-metals'_mean_Bader_charges_e": {"O": -1.24}, "search": "Of 4 structures relaxed on PET-MAD, no other was distinct and low enough to try in DFT."}}, "r²SCAN+rVV10_structure": {"formula": "Pb8O25Ti8Ba1Pt10", "cell_A": [[3.879, 0.0, 0.0], [0.0, 3.879, 0.0], [0.0, 0.0, 46.395]], "atoms_x_y_z_A": "Pt 1.94 0.00 -4.61; Pt 0.00 1.94 -4.61; Pt 0.00 0.00 -2.72; Pt 1.94 1.94 -2.42; O 1.94 1.94 -0.40; Pb 0.00 0.00 0.00; O 1.94 0.00 1.66; O 0.00 1.94 1.66; Ti 1.94 1.94 1.89; O 1.94 1.94 3.70; Pb 0.00 0.00 4.04; O 1.94 0.00 5.72; O 0.00 1.94 5.72; Ti 1.94 1.94 5.98; O 1.94 1.94 7.79; Pb 0.00 0.00 8.12; O 1.94 0.00 9.80; O 0.00 1.94 9.80; Ti 1.94 1.94 10.06; O 1.94 1.94 11.87; Pb 0.00 0.00 12.21; O 1.94 0.00 13.89; O 0.00 1.94 13.89; Ti 1.94 1.94 14.15; O 1.94 1.94 15.96; Pb 0.00 0.00 16.29; O 1.94 0.00 17.97; O 0.00 1.94 17.97; Ti 1.94 1.94 18.23; O 1.94 1.94 20.04; Pb 0.00 0.00 20.38; O 1.94 0.00 22.06; O 0.00 1.94 22.06; Ti 1.94 1.94 22.32; O 1.94 1.94 24.13; Pb 0.00 0.00 24.47; O 1.94 0.00 26.15; O 0.00 1.94 26.15; Ti 1.94 1.94 26.41; O 1.94 1.94 28.22; Pb 0.00 0.00 28.56; O 1.94 0.00 30.27; O 0.00 1.94 30.27; Ti 1.94 1.94 30.51; O 1.94 1.94 32.29; Ba 0.00 0.00 32.78; Pt 1.94 1.94 35.76; Pt 0.00 0.00 35.79; Pt 1.94 0.00 37.76; Pt 0.00 1.94 37.76; Pt 1.94 1.94 39.75; Pt 0.00 0.00 39.80"}}, "polarised_downwards": {"outcome": "It stays polar, with 93% of the bulk's polarisation across its middle.", "between_the_outermost_cation_planes_A": 33.51, "barriers_at_the_bottom_and_top_eV": {"r²SCAN+rVV10": {"for_electrons": [0.94, 1.56]}, "PBEsol": {"for_electrons": [0.76, 1.27]}, "LDA": {"for_electrons": [0.69, 1.21]}, "RPBE": {"for_electrons": [0.77, 1.34]}, "TASK": {"for_electrons": [1.14, 1.88]}, "PBEsol_on_a_finer_k-mesh": {"for_electrons": [0.8, 1.3]}}, "upward_field_in_the_film_MV_per_cm": {"r²SCAN+rVV10": 1.9, "PBEsol": 1.5, "LDA": 1.6, "RPBE": 1.7, "TASK": 2.2}, "r²SCAN+rVV10_in_the_middle": {"upward_polarisation_of_its_structure_at_no_field_uC_per_cm2": -85.2, "upward_displacement_field_uC_per_cm2": -84.1, "strain_across_the_film_percent": -0.7}, "r²SCAN+rVV10_cation_planes_from_the_bottom": {"height_A": [0.0, 2.23, 4.17, 6.38, 8.33, 10.53, 12.47, 14.68, 16.62, 18.83, 20.77, 22.97, 24.92, 27.12, 29.08, 31.24, 33.51], "cations'_offset_above_their_layer's_anions_A": [-0.44, -0.32, -0.43, -0.32, -0.42, -0.31, -0.42, -0.32, -0.42, -0.31, -0.42, -0.32, -0.42, -0.32, -0.39, -0.39, -0.75], "that_offset_in_the_bulk_A": [-0.47, -0.34, -0.47, -0.34, -0.47, -0.34, -0.47, -0.34, -0.47, -0.34, -0.47, -0.34, -0.47, -0.34, -0.47, -0.34, -0.47], "states_at_the_Fermi_level_per_eV_and_cation": [0.1, 0.0094, 0.0024, 0.00056, 6.8e-05, 2.3e-05, 4.5e-06, 1.4e-06, 4.2e-07, 4e-07, 3.8e-07, 5.1e-06, 8.7e-06, 0.00011, 0.00029, 0.0028, 0.022], "cations'_mean_Bader_charge_e": [1.18, 2.29, 1.43, 2.29, 1.43, 2.29, 1.43, 2.29, 1.43, 2.29, 1.43, 2.29, 1.43, 2.29, 1.43, 2.25, 1.54]}, "r²SCAN+rVV10_interfaces": {"bottom": {"outermost_cations_to_the_electrode's_first_plane_A": 2.68, "that_plane's_buckling_A": 0.04, "outermost_non-metals'_heights_beyond_those_cations_A": {"O": [-0.44]}, "contacts_from_the_film_to_the_electrode": [{"pair": "Pb–Pt", "per_nm2": 6.6, "shortest_and_mean_A": [2.66, 2.66]}], "Bader_charge_of_the_electrode's_nearer_half_e_per_nm2": -2.04, "outermost_non-metals'_mean_Bader_charges_e": {"O": -1.16}, "search": "Of 4 structures relaxed on PET-MAD, no other was distinct and low enough to try in DFT."}, "top": {"outermost_cations_to_the_electrode's_first_plane_A": 2.91, "that_plane's_buckling_A": 0.38, "outermost_non-metals'_heights_beyond_those_cations_A": {"O": [0.75]}, "contacts_from_the_film_to_the_electrode": [{"pair": "O–Pt", "per_nm2": 6.6, "shortest_and_mean_A": [1.97, 1.97]}, {"pair": "Ba–Pt", "per_nm2": 33.2, "shortest_and_mean_A": [3.1, 3.71]}], "Bader_charge_of_the_electrode's_nearer_half_e_per_nm2": 0.81, "outermost_non-metals'_mean_Bader_charges_e": {"O": -1.06}, "search": "Of 4 structures relaxed on PET-MAD, no other was distinct and low enough to try in DFT."}}, "r²SCAN+rVV10_structure": {"formula": "Ba1O25Ti8Pb8Pt10", "cell_A": [[3.879, 0.0, 0.0], [0.0, 3.879, 0.0], [0.0, 0.0, 47.161]], "atoms_x_y_z_A": "Pt 0.00 0.00 -6.73; Pt 1.94 1.94 -6.65; Pt 1.94 0.00 -4.68; Pt 0.00 1.94 -4.68; Pt 1.94 1.94 -2.70; Pt 0.00 0.00 -2.66; Pb 0.00 0.00 0.00; O 1.94 1.94 0.44; Ti 1.94 1.94 2.23; O 1.94 0.00 2.55; O 0.00 1.94 2.55; Pb 0.00 0.00 4.17; O 1.94 1.94 4.60; Ti 1.94 1.94 6.38; O 1.94 0.00 6.70; O 0.00 1.94 6.70; Pb 0.00 0.00 8.33; O 1.94 1.94 8.75; Ti 1.94 1.94 10.53; O 1.94 0.00 10.85; O 0.00 1.94 10.85; Pb 0.00 0.00 12.47; O 1.94 1.94 12.90; Ti 1.94 1.94 14.68; O 1.94 0.00 14.99; O 0.00 1.94 14.99; Pb 0.00 0.00 16.62; O 1.94 1.94 17.05; Ti 1.94 1.94 18.83; O 1.94 0.00 19.14; O 0.00 1.94 19.14; Pb 0.00 0.00 20.77; O 1.94 1.94 21.19; Ti 1.94 1.94 22.97; O 1.94 0.00 23.29; O 0.00 1.94 23.29; Pb 0.00 0.00 24.92; O 1.94 1.94 25.34; Ti 1.94 1.94 27.12; O 1.94 0.00 27.44; O 0.00 1.94 27.44; Pb 0.00 0.00 29.08; O 1.94 1.94 29.47; Ti 1.94 1.94 31.24; O 1.94 0.00 31.63; O 0.00 1.94 31.63; Ba 0.00 0.00 33.51; O 1.94 1.94 34.26; Pt 1.94 1.94 36.23; Pt 0.00 0.00 36.61; Pt 1.94 0.00 38.46; Pt 0.00 1.94 38.46"}}, "notes_on_the_results": {"doubts": ["With the film polarised upwards, in r²SCAN+rVV10 a band edge at a face is past the Fermi level, so carriers have spilled into the film. "]}, "run_times": ["r²SCAN+rVV10 relaxation of the film's bulk crystal in VASP (5 atoms): 538 s on 32 vCPUs (AMD EPYC).", "r²SCAN+rVV10, PBEsol, LDA, RPBE, TASK band edges of the film's bulk crystal in VASP (5 atoms): 48 s on 32 vCPUs (AMD EPYC).", "r²SCAN+rVV10, HSE06 band edges of the film's bulk crystal in VASP (5 atoms): 689 s on 32 vCPUs (AMD EPYC).", "r²SCAN+rVV10 Berry phases and PBEsol optical permittivity of the film's bulk crystal in VASP (5 atoms): 880 s on 32 vCPUs (AMD EPYC).", "r²SCAN+rVV10 relaxation of an electrode's bulk crystal in VASP (4 atoms): 309 s on 16 vCPUs (AMD EPYC).", "search for an interface's structure with the learned potential PET-MAD, 4 runs (27 atoms): 18 to 50 s each on 8 vCPUs (AMD EPYC, Intel Xeon).", "first relaxation of a capacitor with the learned potential PET-MAD, 3 runs (52 atoms): 16 to 24 s each on 8 vCPUs (AMD EPYC, Intel Xeon).", "r²SCAN+rVV10 relaxation of a capacitor in VASP, with steps from PET-MAD, 3 runs (52 atoms): 1,501 to 1,891 s each on 32 vCPUs (AMD EPYC).", "r²SCAN+rVV10 single point of a capacitor in VASP, with Bader charges by critic2, 3 runs (52 atoms): 324 to 357 s each on 32 vCPUs (AMD EPYC, Intel Xeon).", "PBEsol, LDA, RPBE single points of a capacitor in VASP, 3 runs (52 atoms): 296 to 387 s each on 32 vCPUs (AMD EPYC).", "PBEsol single point of a capacitor in VASP, 3 runs (52 atoms): 329 to 414 s each on 32 vCPUs (AMD EPYC).", "r²SCAN+rVV10 single point of a capacitor with spin in VASP, 3 runs (52 atoms): 1,126 to 1,708 s each on 32 vCPUs (AMD EPYC, Intel Xeon).", "TASK single point of a capacitor in VASP, 3 runs (52 atoms): 360 to 433 s each on 32 vCPUs (AMD EPYC, Intel Xeon).", "r²SCAN+rVV10 band edges and Berry phase of a crystal that repeats the film's middle in VASP, 3 runs (5 atoms): 110 to 237 s each on 32 vCPUs (AMD EPYC, Intel Xeon)."]}